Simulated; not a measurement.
{"formula": "BaIrO3", "space_group": "Pm-3m", "property": "sound speeds, the Debye temperature, and rough estimates of the thermal conductivity", "method": {"name": "Christoffel's equation for sound, starting from the crystal as relaxed in r²SCAN+D4", "program": "dft", "run_in": "r²SCAN+D4", "by_quantity": ["Debye temperature, longitudinal speed of sound, transverse speed of sound: r²SCAN+D4, from the elastic constants"], "in_general": "The elastic constants, from strained cells in the ground state's own method, give the speeds and the Debye temperature. Cahill's model gives the conductivity of a glass, and Slack's formula a rough one for the crystal, with no scattering calculated and the anharmonicity guessed from Poisson's ratio. In our test on 51 measured crystals, with r²SCAN's elastic constants, Slack's was typically off by a factor of 2.6, either way. The ground state's own program gives the stresses. Our own scripts fit the elastic constants to them, and apply the published formulas.", "caveats": ["The ground state's runs didn't search the filling of the open d or f shell, so a state of lower energy, perhaps with a gap, may have been missed."]}, "values": {"longitudinal_sound_speed_of_a_polycrystal_in_km/s": 5.43, "shear_sound_speed_of_a_polycrystal_in_km/s": 2.83, "Debye_mean_of_the_sound_speeds_in_km/s": 3.16, "highest_sound_speed_in_any_direction_in_km/s": 5.51, "lowest_sound_speed_in_any_direction_in_km/s": 2.67, "acoustic_impedance_of_a_polycrystal_in_MRayl": 52.5, "Debye_temperature_from_the_elastic_constants_in_K": 401, "least_lattice_thermal_conductivity_at_300_K_by_Cahill's_model_in_W/(m_K)": 0.98, "lattice_thermal_conductivity_at_300_K_by_Slack's_formula_in_W/(m_K)": null}, "structure": {"cell": {"a": 4.017}, "sites": [["Ba", "1a", 0, 0, 0], ["Ir", "1b", 0.5, 0.5, 0.5], ["O", "3c", 0, 0.5, 0.5]], "relaxed_in": "r²SCAN+D4", "starting_structure": "a calculated one from the Materials Project"}, "notes_on_the_results": {"notes": ["Sound, from the elastic constants by the DFT code's r²SCAN+D4: in a polycrystal 5.43 km/s lengthwise and 2.83 in shear, from a bulk modulus of 182 GPa, a shear modulus of 77.5 GPa and a density of 9.67 g/cm³. Its acoustic impedance is 52.5 MRayl.", "The three waves' speeds in km/s are 5.32, 2.94 and 2.94 along a. Over all directions they range from 2.67 to 5.51.", "Debye temperature: 401 K, from a mean speed of 3.16 km/s, which is over the single crystal's directions and weights the slowest waves most.", "Cahill's model gives 0.98 W/(m K) at 300 K for the conductivity that its lattice would have as a glass, which is roughly the least that it could have.", "In r²SCAN+D4 it is a metal, whose electrons carry and scatter heat, so Slack's estimate is left out.", "A scan of these strained cells with the program dftd4 found no sharp step in D4."]}, "run_times": {"this_calculation": ["r²SCAN+D4 relaxation in a fixed cell for the elastic constants, 6 runs (10 atoms, 2,601 k-points, spin-polarised, 1 step): 20 to 98 s each on 16 vCPUs, summing to 6.8 min.", "dftd4, D4 dispersion coefficients under strain (10 atoms): 1 s on 4 vCPUs (AMD EPYC).", "Together these used 1.8 vCPU-hours."]}}